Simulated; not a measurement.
{"formula": "BaSb2Xe5F22", "space_group": "Fmmm", "property": "Seebeck coefficient against doping and temperature", "of": {"carriers": "electrons"}, "method": {"name": "Boltzmann equation at a constant relaxation time, on HSE06's bands with spin–orbit coupling, as our own script fitted them to its levels and r²SCAN's", "program": "The DFT code and BoltzTraP2 26.3.1", "known_error": "In our only tests with gaps over 1 eV in r²SCAN, on three oxides and TiCoSb, whose gaps reach 2.2 eV, it fell short of all 14 measured coefficients, typically by a third."}, "notes": ["BoltzTraP2 interpolated the bands from 48 k-points that symmetry leaves distinct, and misses further points near the edges by about 1 meV.", "Each mass is that of one parabolic band with as many electrons and the same conductivity or Seebeck coefficient.", "The values without an axis are for grains of all orientations side by side.", "While one sign of carrier conducts, the coefficient depends on how the relaxation time changes with energy, and not on its length. The second set of values has scattering in proportion to the density of states, which in doped crystals missed measurements by more, nearly always falling short, and sometimes had the wrong sign.", "The highest power factor is sought among the dopings of 10¹⁷ to 10²¹ per cm³ that give the coefficient the carriers' own sign, and leave the Fermi level within 0.5 eV of the gap.", "Doping only moves the Fermi level in the static crystal's bands, which is crude at 10²¹ per cm³. Phonon drag and polarons are left out, and whether the crystal can be so doped or so heated isn't calculated.", "The remaining notes are on the crystal's structure and ground state.", "The gap of a halide in r²SCAN is typically 25 to 35% too narrow, by our tests."], "structure": {"cell": {"a": 12.271, "b": 13.779, "c": 13.706}, "sites": [["Ba", "4a", 0, 0, 0], ["Sb", "8d", 0.25, 0, 0.25], ["Xe", "4b", 0, 0, 0.5], ["Xe", "8c", 0, 0.25, 0.25], ["Xe", "8e", 0.25, 0.25, 0], ["F", "8h", 0, 0.3544, 0], ["F", "16m", 0, 0.1787, 0.1215], ["F", "16n", 0.1227, 0, 0.1704], ["F", "16o", 0.1838, 0.1162, 0], ["F", "32p", 0.1857, 0.0971, 0.3284]], "relaxed_in": "r²SCAN", "starting_structure": "a measured one from the Crystallography Open Database"}, "values": {"net_doping_per_cm3": [1e+18, 1e+19, 1e+20, 1e+21], "seebeck_coefficient_microvolt_per_K": {"300 K": [-524, -328, -149, -24], "600 K": [-615, -417, -224, -49], "900 K": [-662, -464, -267, -79]}, "seebeck_coefficient_with_scattering_by_density_of_states_microvolt_per_K": {"300 K": [-461, -266, -91, 36], "600 K": [-551, -353, -161, 12], "900 K": [-605, -407, -210, -21]}, "seebeck_coefficient_by_axis_microvolt_per_K": {"a": {"300 K": [-519, -322, -141, -4], "600 K": [-602, -405, -211, -33], "900 K": [-651, -453, -256, -71]}, "b": {"300 K": [-521, -324, -144, -28], "600 K": [-611, -413, -220, -50], "900 K": [-659, -461, -264, -77]}, "c": {"300 K": [-531, -335, -158, -29], "600 K": [-624, -426, -233, -55], "900 K": [-669, -471, -274, -83]}}, "conductivity_over_relaxation_time_1e18_per_ohm_m_s": {"300 K": [0.02, 0.19, 1.8, 9.0], "600 K": [0.014, 0.13, 1.2, 6.7], "900 K": [0.0088, 0.087, 0.82, 5.0]}, "conductivity_over_relaxation_time_by_axis_1e18_per_ohm_m_s": {"a": {"300 K": [0.013, 0.13, 1.2, 4.7], "600 K": [0.0085, 0.085, 0.77, 3.5], "900 K": [0.0052, 0.052, 0.49, 2.7]}, "b": {"300 K": [0.023, 0.23, 2.0, 9.5], "600 K": [0.015, 0.15, 1.4, 7.3], "900 K": [0.0097, 0.097, 0.91, 5.5]}, "c": {"300 K": [0.023, 0.23, 2.1, 13], "600 K": [0.017, 0.17, 1.6, 9.2], "900 K": [0.011, 0.11, 1.1, 6.9]}}, "fermi_level_above_the_conduction_band_bottom_eV": {"300 K": [-0.09, -0.03, 0.04, 0.19], "600 K": [-0.26, -0.14, -0.01, 0.16], "900 K": [-0.45, -0.27, -0.09, 0.13]}, "conductivity_mass_in_electron_masses": {"300 K": [1.4, 1.4, 1.6, 3.1], "600 K": [2.1, 2.1, 2.3, 4.2], "900 K": [3.2, 3.2, 3.4, 5.6]}, "seebeck_mass_in_electron_masses": {"300 K": [1.3, 1.3, 1.3, 0.82], "600 K": [1.3, 1.3, 1.3, 0.83], "900 K": [1.2, 1.2, 1.2, 0.91]}, "highest_power_factor_over_relaxation_time_1e10_W_per_m_K2_s": {"300 K": 3.9, "600 K": 6.6, "900 K": 6.8}, "doping_at_that_power_factor_per_cm3": {"300 K": 1e+20, "600 K": 2e+20, "900 K": 2e+20}, "seebeck_coefficient_at_that_power_factor_microvolt_per_K": {"300 K": -149, "600 K": -181, "900 K": -193}, "gap_of_these_bands_eV": 4.59}, "ground_state": {"method": "r²SCAN", "program": "dft", "energy_above_hull_meV_per_atom": 0, "magnetic_order": "none"}, "notes_on_the_results": {"notes": ["The bands are r²SCAN's, corrected by a fit to HSE06's own levels at 35 k-points. Near the edges the fit misses a point that is left out of it by about 3 meV, on average.", "The bands have a gap of 4.59 eV, against a gap of 3.32 eV in r²SCAN with spin–orbit coupling.", "Within 0.3 eV of their bottom, the conduction bands have minima at the zone-boundary point k = (0, 1, 0) (one valley). Here k is in the reciprocal axes of the conventional cell. Valleys with a barrier of under 15 meV between them count as one."]}, "run_times": {"this_property": ["r²SCAN+SOC single point with band energies, 4 runs (30 atoms, 16 k-points): from 16 s (bands at 5 k-points) to 1.9 min (bands at 35 k-points) on 16 vCPUs (Intel Xeon), summing to 4.2 min.", "Gaussian-process model of a hybrid's correction to the bands, 3 runs: 1 s each on 4 vCPUs (AMD EPYC), summing to 3 s.", "HSE06+SOC single point with band energies, 5 runs (30 atoms, 2×2×2 k-mesh, bands at 6 k-points, light settings): 1.9 to 3.1 min each on 32 vCPUs (Intel Xeon), summing to 12 min.", "BoltzTraP2, band interpolation and Boltzmann transport (30 atoms, 15 bands, 48 irreducible k-points): 4 s on 4 vCPUs (AMD EPYC).", "BoltzTraP2, band interpolation and search for valleys (30 atoms, 15 bands, 48 irreducible k-points): 2 s on 4 vCPUs (AMD EPYC).", "Together these used 7.4 vCPU-hours."]}}